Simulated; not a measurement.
{"formula": "Y5Co2Sb", "space_group": "Fmmm", "property": "magnetic ground state among collinear orders", "method": {"name": "r²SCAN", "program": "dft", "known_error": "On metals of V to Ni other than oxides and halides in our tests, it told rightly whether a magnet has a net moment or is an antiferromagnet in 82 of 96, made strong magnets' net moments 14% too large on average, and gave moments to 13 of 22 that have no magnetic order. Its competing phases and elements may have used any of our builds. Put on one zero, their energies agreed within 0.13 meV per atom in nine of ten, but about one magnetic run in fifty ended in another state."}, "notes": ["The moments are spins alone, and a site's is that within a sphere whose radius is about 0.4 of its atom's shortest bond.", "A label such as Y2 counts that element's sites, in the structure's order.", "The values with spin–orbit coupling rest on a further run, with no atom moved and the spins started along c. All the others leave it out.", "r²SCAN puts the magnetic metals Cr, Fe and Co too low in energy beside many of their compounds, so one that has been made can seem unstable, most of all where that element is among its competing phases.", "Plain r²SCAN's moments in the antiferromagnetic metals that we tested were about right where the measured ones are large, but 1 to 2 μB too high where those are about 2 μB or less. Plain r²SCAN also gives moments, small or large, to many metals that have no magnetic order."], "caution": "Some of these results are doubtful; see the notes after them.", "values": {"magnetic_order": "antiferromagnetic", "kind_of_order_is_decided_in_this_method": true, "net_moment_μB_per_formula_unit": 0.0, "site_moments_μB": {"Y2": [0.14, -0.14], "Y3": [0.07, -0.07], "Co2": [1.29, -1.29], "Co1": [1.42, -1.42]}, "with_spin_orbit": {"sizes_of_spin_moments_μB": {"Co": {"from": 1.28, "to": 1.41}}}, "without_it_on_the_same_k_points": {"sizes_of_spin_moments_μB": {"Co": {"from": 1.29, "to": 1.42}}}, "list_of_orders_from_another_structure_or_filling": [{"order": "the ground state's order (spins opposed in none of the Co–Co pairs at 2.83 Å, half at 4.21 Å, none at 7.09 Å and half at 7.27 Å)", "energy_meV_per_magnetic_atom": -2.5}, {"order": "parallel spins on Co", "energy_meV_per_magnetic_atom": 0}, {"order": "spins opposed in all of the Co–Co pairs at 2.83 Å, half at 4.21 Å, half at 7.09 Å and all at 7.27 Å", "energy_meV_per_magnetic_atom": 1.6}, {"order": "spins opposed in none of the Co–Co pairs at 2.83 Å, half at 4.21 Å, all at 7.09 Å and half at 7.27 Å", "energy_meV_per_magnetic_atom": 2.1}]}, "structure": {"cell": {"a": 10.81, "b": 10.89, "c": 13.487}, "sites": [["Y", "8e", 0.25, 0.25, 0], ["Y", "16m", 0, 0.16, 0.142], ["Y", "16n", 0.1567, 0, 0.3679], ["Co", "8g", 0.106, 0, 0], ["Co", "8h", 0, 0.3623, 0], ["Sb", "8f", 0.25, 0.25, 0.25]], "relaxed_in": "r²SCAN", "starting_structure": "a calculated one, made by putting other elements into a structure from the Materials Project or the Crystallography Open Database and relaxing it with the learned potential PET-OMat"}, "ground_state": {"method": "r²SCAN", "program": "dft", "energy_above_hull_meV_per_atom": 39}, "notes_on_the_results": {"notes": ["By their coarse meshes of k-points, the list's energies can be several meV off.", "The runs in the list of orders had another structure, spin state or filling of the orbitals than the ground state, so their energies don't measure the coupling of its spins.", "The crystal's relaxation began in space group I4/mcm with 16 atoms in the primitive cell, and didn't keep that symmetry.", "Spins are parallel out to 4.11 Å, and opposed in all of the Co1–Co2 pairs at 4.52 Å and in all of the Co2–Co2 pairs at 5.93 Å. The spins form (100) layers 1.1 to 3.1 Å apart, three up and three down. In the usual tetragonal axes of the undistorted crystal, they are (110) layers.", "This is the lowest state found from 11 collinear starts. The list's distances and energies, per Co, are from rougher runs with fewer k-points, on the structure to which parallel spins first relaxed. With the two compared states relaxed and with the full k-points, this state lies 44 meV per Co below the state whose large Co spins are parallel. The list leaves out further states, from +6.8 up.", "This order ends lower than in the list, after a relaxation that strains the crystal by up to 1.2% and shifts atoms by up to 0.28 Å.", "Parallel spins gain 42 meV per Co by a distortion that changes the crystal's symmetry, to which an opposed order led, and the comparison allows for that."]}}